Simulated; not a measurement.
{"material": "amorphous SiO₂/largely crystalline HfO₂ with an oxide layer of Lu, at 3.6×10¹⁴ cations/cm²", "family": "thinner and thicker dipole layers between amorphous silica and largely crystalline hafnia", "design": {"dopant": "Lu", "codopant": null, "share": 50, "cations": 4}, "added_cations_1e14_per_cm2": {"Lu": 3.63}, "method": "Learned potentials made this structure. NEP89 quenched the two films, and PET-MAD relaxed them, and then, with every mass set to 25 u, melted the middle of the stack at 5000 K, held it at 3200 K for 4.5 ps, cooled it to 1400 K in 9 ps and then to 100 K, and relaxed it. r²SCAN at 500 eV (PAW, Γ point, dipole correction) then relaxed it for up to 12 steps, towards 0.12 eV/Å. Atoms tagged 0 stayed where the potentials put them, and those tagged 2 moved as one body. The undoped stacks' and crystalline oxides' values were calculated beforehand in the DFT code, with the same PAW files. A threshold shift is the vacuum step of a blank, which is the same stack with a layer of HfO₂, less this stack's. The blank's layer has as many cations as this one. What HSE06 adds to the blank is taken from a blank with eight. No cell was tested for whether bonds still join the silica to the hafnia.", "check_against_measurements": "At this dose the method failed its check. With La, Al and Y, mean shifts from the blank were 0.165 V off, where predicting no shift gives 0.166, though the three came out in the measured order. From the stack with no layer, which wasn't the check's zero, they were 0.05 V off. The measured values were interpolated or scaled from other doses, and the other elements and quantities are unchecked at this one. No measured shift was compared for Lu.", "limits": "There is no silicon channel, gate metal or fixed charge, and the layer was put at the interface by hand. The potentials have no explicit long-range electrostatics. PET-MAD's energies favour large dipoles more than r²SCAN's do, so it probably exaggerates differences between layers. The slab's free faces can set its gap. The melt's height is fixed by an assumed volume for each oxide, which the added thickness mostly repeats.", "note": "This is one small glass. Its step scatters from glass to glass by 0.6 to 1.2 V, depending on the layer, so only the mean of many is a prediction. A state's shares are as the DFT code divides it among the atoms, and another division would give other shares.", "zero_of_the_shifts": "The blank only adds HfO₂ to HfO₂, which should shift nothing, yet its vacuum step lies 0.21 ± 0.05 V from that of the stack with no layer, for an unknown cause. So the zero of these shifts is unsure by about that much, and those from the blank were mostly more negative than the measured ones. This layer's mean shift is negative from the blank and positive from the stack with no layer, so the calculation doesn't show which way it moves a threshold.", "threshold_shift_of_all_cells_V": {"mean": -0.047, "standard_error": 0.087, "cells": 128, "mean_from_the_stack_with_no_layer": 0.166}, "r2SCAN": {"vacuum_step_hafnia_less_silica_eV": -2.497, "slab_gap_eV": 3.696, "highest_filled_state_shares": {"O": 0.92, "Si": 0.01, "Hf": 0.02, "Lu": 0.05}, "lowest_empty_state_shares": {"O": 0.52, "Si": 0.0, "Hf": 0.48, "Lu": 0.0}, "threshold_shift_V": 0.506, "largest_force_left_eV_per_angstrom": 0.228, "dopants": {"Lu": {"effective_coordination_number": 5.06, "oxygen_bond_angstrom": 2.202, "share_of_its_oxygens_on_Si": 0.71, "share_of_its_oxygens_on_Hf": 0.59}}, "Si_O_Si_bridges": 37, "oxygens_on_one_Si": 22, "O_O_bonds": 0}, "structure_from_the_learned_potentials": {"cell_angstrom": [10.5, 10.5, 28.0], "elements": "O O O Si O O O Si Si Si O O O O Si O O O O O O O O O O Si Si O O O Si Si O Si O O Si O O O Si Si Si O Si O O Si O O O O O O O O Si O Si O O Si Si O Si O Si Si O Si O O O Hf O O Hf O O Hf O O O Hf O O Hf Hf Hf O O Hf Hf O O O Hf Hf O O O O O O O Hf O Hf Hf Hf O O O O O O O Hf O O Hf O O Hf O Hf O O O Hf Hf O Hf O O O O O O O O Hf Hf O O Lu O Lu Lu O Lu O O O", "tags": "1001110110101101100000101001101011100010000010100111001000101100001101112212211111121222211122112122221221111212122211112211211111112121122221211111111111", "positions_angstrom": [[8.944, 0.449, 12.372], [8.244, 7.063, 5.186], [1.873, 1.411, 7.005], [1.55, 1.69, 14.609], [7.004, 3.676, 16.553], [2.448, 6.329, 10.178], [1.326, 9.439, 7.274], [6.668, 5.764, 10.908], [9.588, 2.626, 9.603], [7.905, 9.722, 8.481], [4.755, 4.008, 15.3], [9.821, 8.393, 6.464], [7.077, 7.013, 11.888], [2.539, 2.897, 14.452], [4.308, 3.884, 6.394], [0.903, 10.268, 11.816], [5.794, 3.076, 9.848], [9.495, 9.501, 8.811], [7.973, 9.884, 5.27], [5.726, 4.216, 5.671], [7.394, 2.097, 5.538], [3.8, 10.243, 7.499], [3.347, 0.972, 11.477], [7.485, 3.846, 7.587], [7.399, 5.844, 9.43], [7.238, 3.66, 5.974], [0.405, 1.994, 6.754], [0.072, 2.06, 10.792], [7.198, 5.835, 17.783], [1.698, 5.361, 7.741], [3.498, 5.45, 11.076], [2.68, 9.256, 8.122], [3.362, 3.946, 10.461], [2.474, 10.21, 11.128], [8.14, 2.177, 10.181], [7.784, 0.582, 7.6], [1.443, 4.853, 6.21], [3.001, 4.612, 5.7], [3.143, 5.528, 12.62], [8.394, 4.509, 5.196], [8.338, 4.94, 8.445], [3.43, 1.327, 7.395], [1.965, 6.646, 8.68], [0.536, 7.417, 8.737], [3.791, 7.948, 15.329], [4.382, 4.26, 7.998], [9.458, 4.233, 9.409], [0.031, 8.687, 7.867], [7.431, 8.528, 7.443], [2.323, 9.713, 9.628], [3.02, 9.039, 12.141], [4.675, 8.88, 14.384], [0.649, 3.451, 6.117], [0.347, 5.81, 5.407], [7.162, 9.655, 9.871], [4.195, 2.248, 6.307], [9.213, 5.822, 5.722], [9.158, 5.789, 7.349], [6.862, 2.805, 11.004], [9.852, 1.128, 5.874], [5.051, 5.884, 10.756], [9.074, 9.041, 15.162], [8.248, 0.815, 6.046], [3.086, 7.684, 8.061], [8.273, 8.459, 6.027], [10.147, 2.132, 8.15], [7.901, 4.161, 15.208], [4.317, 3.326, 9.333], [3.798, 1.894, 8.867], [10.401, 1.093, 12.085], [7.892, 2.928, 14.188], [7.138, 4.335, 11.574], [9.249, 1.079, 20.538], [5.325, 9.915, 21.239], [6.904, 2.616, 19.05], [4.051, 2.773, 22.437], [5.524, 6.236, 20.927], [6.552, 7.935, 16.553], [9.581, 7.932, 19.938], [2.966, 4.776, 18.52], [0.403, 1.772, 13.454], [1.949, 6.534, 19.222], [9.296, 8.173, 16.523], [2.944, 7.798, 22.183], [4.924, 9.378, 19.017], [1.157, 4.449, 20.744], [5.418, 2.702, 20.896], [7.878, 1.036, 22.075], [0.487, 6.445, 20.726], [0.022, 9.495, 14.596], [2.446, 0.291, 14.34], [5.724, 9.605, 17.265], [2.704, 4.452, 22.046], [3.505, 9.753, 22.632], [9.062, 3.884, 20.317], [7.234, 6.987, 19.927], [0.086, 2.647, 21.003], [1.584, 0.947, 17.88], [6.124, 8.184, 21.728], [6.973, 6.023, 22.424], [3.911, 4.356, 20.401], [6.439, 4.421, 20.52], [8.469, 8.161, 13.932], [8.838, 9.557, 22.037], [1.25, 8.393, 21.274], [8.151, 7.625, 18.026], [1.326, 2.74, 18.736], [0.152, 3.862, 17.058], [7.994, 4.164, 18.55], [8.1, 7.657, 21.598], [4.524, 6.51, 15.254], [9.247, 2.706, 22.556], [2.287, 7.624, 14.816], [1.574, 2.782, 22.609], [1.675, 6.207, 22.488], [1.228, 0.79, 21.068], [3.463, 1.198, 17.106], [5.596, 5.377, 16.614], [6.393, 0.984, 17.203], [1.978, 4.733, 16.743], [10.336, 9.886, 20.475], [3.978, 7.826, 20.525], [7.067, 5.54, 14.895], [7.412, 1.058, 13.832], [6.262, 0.093, 22.814], [4.974, 2.287, 16.374], [3.785, 8.677, 16.777], [0.852, 1.713, 16.109], [4.601, 3.829, 17.8], [3.188, 8.164, 18.686], [8.053, 1.037, 18.491], [9.143, 2.601, 17.776], [8.011, 4.349, 21.922], [10.116, 0.148, 18.543], [6.542, 0.974, 20.51], [7.508, 9.506, 18.45], [9.841, 5.207, 18.254], [6.772, 2.788, 22.405], [9.403, 6.082, 21.934], [3.928, 0.976, 20.561], [4.13, 6.064, 22.446], [1.656, 9.121, 13.678], [2.804, 1.172, 22.207], [4.259, 6.304, 18.088], [5.523, 1.234, 14.694], [2.994, 4.888, 14.576], [6.526, 9.762, 12.921], [4.585, 0.224, 13.04], [6.506, 7.462, 14.029], [9.459, 4.419, 15.587], [7.951, 9.049, 11.667], [8.157, 10.378, 15.344], [1.931, 9.653, 18.803], [6.362, 1.781, 12.137]]}, "structure_after_r2SCAN": {"cell_angstrom": [10.5, 10.5, 28.0], "elements": "O O O Si O O O Si Si Si O O O O Si O O O O O O O O O O Si Si O O O Si Si O Si O O Si O O O Si Si Si O Si O O Si O O O O O O O O Si O Si O O Si Si O Si O Si Si O Si O O O Hf O O Hf O O Hf O O O Hf O O Hf Hf Hf O O Hf Hf O O O Hf Hf O O O O O O O Hf O Hf Hf Hf O O O O O O O Hf O O Hf O O Hf O Hf O O O Hf Hf O Hf O O O O O O O O Hf Hf O O Lu O Lu Lu O Lu O O O", "tags": "1001110110101101100000101001101011100010000010100111001000101100001101112212211111121222211122112122221221111212122211112211211111112121122221211111111111", "positions_angstrom": [[9.321, 0.542, 12.311], [8.244, 7.063, 5.186], [1.873, 1.411, 7.005], [2.083, 1.844, 14.428], [7.827, 3.907, 16.447], [2.467, 6.29, 10.167], [1.326, 9.439, 7.274], [6.733, 5.838, 10.833], [9.681, 2.68, 9.612], [7.905, 9.722, 8.481], [5.494, 4.044, 15.18], [9.821, 8.393, 6.464], [7.31, 7.085, 11.719], [3.083, 3.011, 14.091], [4.308, 3.884, 6.394], [1.264, 10.469, 11.777], [5.848, 2.981, 9.874], [9.495, 9.501, 8.811], [7.973, 9.884, 5.27], [5.726, 4.216, 5.671], [7.394, 2.097, 5.538], [3.8, 10.243, 7.499], [3.802, 0.799, 11.348], [7.485, 3.846, 7.587], [7.396, 5.885, 9.348], [7.238, 3.66, 5.974], [0.405, 1.994, 6.754], [0.25, 2.229, 10.771], [7.708, 5.981, 17.871], [1.698, 5.361, 7.741], [3.597, 5.518, 11.062], [2.68, 9.256, 8.122], [3.515, 3.979, 10.519], [2.739, 10.163, 11.078], [8.254, 2.206, 10.231], [7.784, 0.582, 7.6], [1.443, 4.853, 6.21], [3.001, 4.612, 5.7], [3.338, 5.678, 12.624], [8.394, 4.509, 5.196], [8.338, 4.94, 8.445], [3.43, 1.327, 7.395], [1.965, 6.646, 8.68], [0.536, 7.417, 8.737], [4.42, 8.065, 15.238], [4.382, 4.26, 7.998], [9.474, 4.275, 9.412], [0.031, 8.687, 7.867], [7.431, 8.528, 7.443], [2.35, 9.733, 9.605], [3.121, 8.86, 11.987], [4.92, 8.894, 13.965], [0.649, 3.451, 6.117], [0.347, 5.81, 5.407], [7.203, 9.683, 9.893], [4.195, 2.248, 6.307], [9.213, 5.822, 5.722], [9.158, 5.789, 7.349], [6.964, 2.847, 11.012], [9.852, 1.128, 5.874], [5.128, 6.004, 10.714], [9.644, 8.919, 14.847], [8.248, 0.815, 6.046], [3.086, 7.684, 8.061], [8.273, 8.459, 6.027], [10.147, 2.132, 8.15], [8.625, 4.237, 15.006], [4.377, 3.308, 9.337], [3.798, 1.894, 8.867], [10.775, 1.231, 12.054], [8.459, 2.904, 14.122], [7.169, 4.404, 11.52], [10.316, 1.334, 20.379], [6.393, 10.17, 21.08], [7.487, 2.812, 18.812], [5.119, 3.028, 22.278], [6.592, 6.491, 20.767], [7.342, 7.864, 16.291], [10.66, 8.173, 19.851], [3.823, 5.054, 18.374], [0.795, 1.902, 13.43], [2.909, 6.824, 19.063], [10.039, 8.028, 16.136], [4.012, 8.053, 22.024], [5.979, 9.614, 18.71], [2.224, 4.704, 20.584], [6.486, 2.958, 20.737], [8.946, 1.291, 21.915], [1.555, 6.7, 20.567], [0.501, 9.59, 14.303], [2.941, 0.417, 14.244], [6.853, 9.746, 16.876], [3.772, 4.707, 21.887], [4.573, 10.008, 22.472], [10.043, 4.118, 20.108], [8.313, 7.224, 19.787], [1.154, 2.902, 20.844], [2.404, 1.199, 17.737], [7.191, 8.439, 21.569], [8.041, 6.278, 22.265], [4.978, 4.611, 20.242], [7.506, 4.676, 20.36], [9.033, 8.118, 13.572], [9.906, 9.812, 21.878], [2.318, 8.648, 21.114], [9.038, 7.536, 17.761], [2.002, 2.907, 18.697], [0.805, 4.071, 16.882], [8.665, 4.333, 18.484], [9.167, 7.912, 21.439], [5.196, 6.644, 15.033], [10.315, 2.961, 22.397], [2.828, 7.781, 15.141], [2.641, 3.037, 22.449], [2.742, 6.462, 22.328], [2.296, 1.045, 20.909], [4.266, 1.6, 17.112], [6.385, 5.595, 16.393], [7.463, 1.162, 17.037], [2.694, 4.833, 16.676], [11.403, 10.141, 20.316], [5.046, 8.081, 20.366], [7.792, 5.613, 14.669], [7.892, 1.042, 13.782], [7.33, 0.348, 22.655], [5.894, 2.481, 16.427], [4.807, 8.967, 16.537], [1.569, 1.968, 16.002], [5.425, 4.141, 17.648], [4.251, 8.495, 18.483], [8.95, 1.149, 18.408], [9.9, 2.808, 17.71], [9.078, 4.604, 21.762], [10.989, 0.317, 18.378], [7.609, 1.229, 20.351], [8.549, 9.565, 18.101], [10.332, 5.581, 17.838], [7.84, 3.043, 22.245], [10.471, 6.337, 21.775], [4.996, 1.231, 20.401], [5.197, 6.319, 22.286], [2.272, 9.116, 13.745], [3.871, 1.427, 22.048], [4.986, 6.588, 17.75], [6.112, 1.072, 14.861], [3.652, 4.913, 14.538], [7.01, 9.795, 12.856], [5.052, 0.376, 12.975], [7.005, 7.547, 13.794], [10.223, 4.434, 15.293], [8.389, 9.116, 11.48], [8.56, 10.126, 15.202], [2.879, 9.906, 18.634], [6.603, 1.87, 12.26]]}, "run_times": ["melt and quench of 2 cells with the learned potential PET-MAD, 64 runs (154 atoms): 1,735 to 4,875 s each on 4 vCPUs (AMD EPYC, Intel Xeon).", "r²SCAN relaxation, 128 runs (154 atoms): 93 to 988 s each on 16 vCPUs (AMD EPYC, Intel Xeon).", "HSE06 single point, 4 runs (154 atoms): 385 to 633 s each on 16 vCPUs (AMD EPYC, Intel Xeon)."]}